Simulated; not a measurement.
{"formula": "LiVS2", "space_group": "P-3m1", "property": "phonon-limited electrical resistivity", "method": {"name": "An attempt at harmonic phonons and their coupling to each spin's electrons by linear response in PBEsol, without spin–orbit coupling", "program": "dft", "known_error": "It leaves out magnons and disorder of the spins, and in our tests it gave 0.24 to 0.79 times the measured resistivities of seven magnets that are ordered at 300 K, and Fe's current a polarisation of 21%, against 77% measured in a film (arXiv:2412.20531)."}, "notes": ["It's in PBEsol since we don't run r²SCAN's linear response on magnets.", "The remaining notes are on the crystal's structure and ground state.", "r²SCAN can give a metal moments that are too large, or that the real one lacks, and can choose the wrong order."], "caution": "Some of these results are doubtful; see the notes after them.", "structure": {"cell": {"a": 3.454, "c": 6.105}, "sites": [["Li", "1a", 0, 0, 0], ["V", "1b", 0, 0, 0.5], ["S", "2d", "1/3", "2/3", 0.2693]], "relaxed_in": "r²SCAN", "starting_structure": "a measured one from the Crystallography Open Database"}, "values": {"resistivity_300K_microohm_cm": null}, "ground_state": {"method": "r²SCAN", "program": "dft", "energy_above_hull_meV_per_atom": 0, "magnetic_order": "antiferromagnetic", "kind_of_order_is_decided_in_this_method": false}, "notes_on_the_results": {"notes": ["No value is given. PBEsol loses or turns 42% of its moments, so the response would be of another state than the ground state's. Either state may be the real one.", "In PBEsol it has an imaginary harmonic phonon, of 17.4i meV at Γ, as folded into the magnetic cell's zone. In this magnetic order the crystal may distort, or be held by its atoms' own motion, or the functional may be wrong. In that phonon, V has 62% of the atoms' mean square displacement, S 25% and Li 14%. That displacement is 73% in the plane of a and b and 27% along c. Of the mean square motion between V and its nearest neighbours (S), 8% is along the bonds and the rest across them. The run stops at the first phonon past about 2.5i meV, so any that it hadn't reached may be more strongly imaginary.", "The run wasn't on the structure given, but on the one to which it relaxes again in PBEsol.", "The remaining notes are on the crystal's structure and ground state.", "The magnetic order is undecided, since the states that were compared may fill their orbitals differently.", "In its magnetic order, a distortion strains the crystal by up to 1.0%, which is averaged out in the structure that is given.", "The ground state's bands, in r²SCAN, touch or overlap only slightly, and that functional can close a real gap."]}, "run_times": {"this_property": ["PBEsol single point (8 atoms, 72 k-points, spin-polarised): 4 s on 4 vCPUs (Intel Xeon).", "PBEsol single point (8 atoms, 792 k-points, spin-polarised): 9 s on 16 vCPUs (Intel Xeon).", "PBEsol relaxation (8 atoms, 288 k-points, spin-polarised, 7 steps): 13 s on 16 vCPUs (Intel Xeon).", "PBEsol DFPT electron–phonon coupling with its ground state and Boltzmann resistivity, stopped early after an imaginary phonon (8 atoms, 324 k-points, 12-point q-mesh, spin-polarised): 88 s on 60 vCPUs (Intel Xeon).", "Together these used 94 vCPU-minutes."]}}